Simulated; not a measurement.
{"formula": "YBi2Cu2O4Se2", "space_group": "I4/mmm", "property": "relaxed structure and formation energy", "method": {"name": "r²SCAN+rVV10", "program": "dft", "known_error": "On layered crystals in our tests, it missed measured formation enthalpies by 0.08 eV per atom and volumes by 1.9% on average. Its competing phases and elements may have used any of our builds. Put on one zero, their energies agreed within 0.13 meV per atom in nine of ten, but about one magnetic run in fifty ended in another state."}, "notes": ["A learned potential took the relaxation's first steps, and DFT finished it. No distortion of lower symmetry was looked for, except any that an order of spins or orbitals brings, so the crystal may be unstable against one.", "The values with spin–orbit coupling rest on a further run, with no atom moved. All the others leave it out. In our tests on four compounds of Pb, formation energies lay 0.12 eV per atom below measured enthalpies on average without the coupling, and 0.03 below with it.", "The hull is built from a list of measured and predicted phases of these elements, in the same method. Most of those were relaxed by a learned potential and then loosely by DFT, which in a few left the potential's cell as it was.", "In our tests the cohesive energies of 22 transition metals missed by 0.4 eV per atom on average, and a compound carries its elements' errors in proportion.", "Without spin–orbit coupling, which lowers free atoms of Tl, Pb, Bi and Po, the cohesive energy is too high.", "The states at the Fermi level are averaged over about 0.1 eV.", "Our list of phases has no other structure of this formula, so none was compared.", "r²SCAN binds monovalent Cu in oxides too weakly against divalent Cu and the metal, by about 0.1 eV for each Cu atom in our test against measurement. So it makes Cu₂O unstable against CuO and Cu, though the real one is stable."], "structure": {"cell": {"a": 3.85, "c": 24.57}, "sites": [["Y", "2a", 0, 0, 0], ["Bi", "4e", 0, 0, 0.3986], ["Cu", "4d", 0, 0.5, 0.25], ["O", "8g", 0, 0.5, 0.056], ["Se", "4e", 0, 0, 0.1889]], "relaxed_in": "r²SCAN+rVV10", "before_relaxation": {"source": "a measured one from the Crystallography Open Database", "space_group": "I4/mmm", "cell": {"a": 3.865, "c": 24.428}, "sites": [["Y", "2a", 0, 0, 0], ["Bi", "4e", 0, 0, 0.3975], ["Cu", "4d", 0, 0.5, 0.25], ["O", "8g", 0, 0.5, 0.0568], ["Se", "4e", 0, 0, 0.1875]]}}, "values": {"formation_energy_eV_per_atom": -1.579, "energy_above_hull_meV_per_atom": 0, "cohesive_energy_eV_per_atom": 4.72, "band_gap_eV": 0.0, "states_at_fermi_level_per_eV_per_atom": 0.2, "unenhanced_sommerfeld_coefficient_mJ_per_K2_per_mol_of_atoms": 0.47, "density_g_per_cm3": 7.8, "volume_Å3_per_atom": 16.56, "magnetic_order": "none", "formation_energy_with_spin_orbit_eV_per_atom": -1.503, "band_gap_with_spin_orbit_eV": 0.0, "states_at_fermi_level_with_spin_orbit_per_eV_per_atom": 0.2, "dimensions_of_bonding": 3, "is_polar": false, "nearest_neighbours_Å": {"Bi–O": 2.22, "Y–O": 2.37, "Cu–Se": 2.44}, "neighbours": {"Y": "8 O at 2.37 Å [YO₈ cube]", "Bi": "4 O at 2.22 Å and 4 Se at 3.47 Å", "Cu": "4 Se at 2.44 Å and 4 Cu at 2.72 Å [CuSe₄ tetrahedron, angles 104 to 112°]", "O": "2 Bi at 2.22 Å and 2 Y at 2.37 Å", "Se": "4 Cu at 2.44 Å and 4 Bi at 3.47 Å"}, "shortest_distances_of_other_pairs_Å": {"Y–Bi": 3.69, "Y–Y": 3.85, "Bi–Bi": 3.85}, "lowest_mixture_of_other_formulas": [{"formula": "Y3Bi5O12", "space_group": "I-43m", "share_of_atoms": 0.364, "formation_energy_eV_per_atom": -2.334, "structure_is_by_analogy": true}, {"formula": "BiCuOSe", "space_group": "P4/nmm", "share_of_atoms": 0.364, "formation_energy_eV_per_atom": -0.765, "structure_is_from": "the Materials Project"}, {"formula": "CuSe", "space_group": "P-3m1", "share_of_atoms": 0.182, "formation_energy_eV_per_atom": -0.189, "structure_is_from": "our own calculations"}, {"formula": "Y2O3", "space_group": "Ia-3", "share_of_atoms": 0.091, "formation_energy_eV_per_atom": -3.922, "structure_is_from": "the Materials Project"}], "energy_above_that_mixture_meV_per_atom": -61}, "measured": ["Measured at an unlisted temperature: a = 3.865 Å and c = 24.428 Å (Chemical Communications, page 912, 2002; COD 7117792). The relaxed volume is 0.2% smaller. In the measured cell, the relaxed fractional coordinates put every atom within 0.04 Å of its measured place.", "The measured Debye temperature is 239 K, from the low-temperature heat capacity, on a polycrystal (Tan et al., arXiv:1403.7892, 2014).", "The measured Sommerfeld coefficient is 3.6 ± 0.8 mJ/K² per mole of formula units, in a sample slightly short of selenium, at a low temperature, from the heat capacity, on a polycrystal (Tan et al., arXiv:1403.7892, 2014).", "Measured: Sommerfeld coefficient 0.327 mJ/(K² mol of atoms) (give or take 0.8, in a sample slightly short of selenium, at a low temperature, from the heat capacity, on a polycrystal).", "Measured: volume 16.58 Å³/atom (diffraction)."], "notes_on_the_results": {"notes": ["Through its 8 O, Y shares edges with 4 Y and 8 Bi. Through its 4 O and 4 Se, Bi shares faces with 4 Bi, edges with 4 Y and 4 Cu, and corners with 4 Bi and 8 Cu. Through its 4 Se, Cu shares edges with 4 Bi and 4 Cu, and corners with 8 Bi and 4 Cu (Cu–Se–Cu 104°).", "The strongest bonds, judged by their lengths, form layers, but the longer bonds between those, of which the shortest is Bi–Se at 3.47 Å, add up to enough for the network to count as three-dimensional. They wouldn't if all were about 0.1 Å longer, so calling it three-dimensional says little about how firmly the layers hold.", "The formation energy is relative to hcp Y (ferromagnetic in r²SCAN+rVV10, unlike the real metal; the moments lower that metal by about 40 meV per Y atom), rhombohedral Bi, fcc Cu, O₂ molecules and trigonal Se.", "The relaxed crystal is itself among the listed phases, one from the Materials Project, and the Materials Project or the COD lists a sample in its space group.", "No lower state came from starting with parallel or opposed spins.", "Its Fermi level lies about 0.3 eV below a gap of about 0.6 eV, with 1 hole between them for every 11 atoms."]}, "run_times": {"relaxation_and_ground_state": ["r²SCAN+rVV10 single point, 7 runs (11 atoms): from 10 s (49 k-points, spin-polarised) to 19 s (243 k-points, spin-polarised, light settings) on 4 vCPUs (AMD EPYC), summing to 1.7 min.", "r²SCAN+rVV10 single point, 3 runs (22 atoms, 100 k-points, spin-polarised, light settings): 14 to 17 s each on 16 vCPUs (AMD EPYC), summing to 46 s.", "r²SCAN+rVV10 relaxation, 2 runs (11 atoms): 14 s (200 k-points, 7 steps) and 14 s (484 k-points, 4 steps) on 16 vCPUs (AMD EPYC).", "r²SCAN+rVV10 single point with band energies (11 atoms, 256 k-points, bands at 119 k-points): 10 s on 16 vCPUs (AMD EPYC).", "r²SCAN+rVV10 single point with density of states (11 atoms, 144 k-points, 1,152-point k-mesh for the density of states): 13 s on 16 vCPUs (AMD EPYC).", "r²SCAN+rVV10+SOC single point with density of states (11 atoms, 144 k-points, 1,152-point k-mesh for the density of states): 24 s on 16 vCPUs (AMD EPYC).", "Together these used 39 vCPU-minutes."]}}